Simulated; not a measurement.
{"formula": "AgIn3P2Se2", "space_group": "P-4m2", "property": "Bader charges", "method": {"name": "r²SCAN+rVV10, with Bader's analysis of the density", "program": "our DFT code", "known_error": "In our tests on over 100 crystals, our DFT code's and VASP's mean charges of an element differed by 0.01 e in the median, and by about 0.3 e at most, in perchlorates, where our DFT code's match a calculation with all the electrons."}, "notes": ["Sites are numbered by element in the order of the structure's list, and are given only where an element's atoms differ by 0.05 e or more.", "A Bader charge is not an oxidation state: in a salt it's usually smaller, and in an alloy it also counts how the atoms share the space.", "Our own script averages the atoms' charges, and gives any maximum of the density on a bond between two like atoms of a non-metal or metalloid to those atoms.", "The remaining notes are on the crystal's structure and ground state.", "r²SCAN+rVV10 puts Cu's and Ag's filled d levels too high, so such a compound's gap is typically 0.6 to 1.1 eV too narrow, and can close."], "structure": {"cell": {"a": 4.173, "c": 12.184}, "sites": [["Ag", "1a", 0, 0, 0], ["In", "1d", 0, 0, 0.5], ["In", "2f", 0.5, 0.5, 0.2598], ["P", "2g", 0, 0.5, 0.3796], ["Se", "2g", 0, 0.5, 0.8686]], "relaxed_in": "r²SCAN+rVV10", "starting_structure": "a calculated one, made by putting other elements into a structure from the Materials Project or the Crystallography Open Database and relaxing it with the learned potential PET-OMat"}, "values": {"mean_charges_e": {"Ag": 0.33, "In": 1.02, "P": -0.95, "Se": -0.75}, "charges_of_unlike_sites_e": {"In1": 0.96, "In2": 1.06}, "mean_basin_volumes_Å3": {"Ag": 23.8, "In": 21.4, "P": 29.7, "Se": 32.5}}, "ground_state": {"method": "r²SCAN+rVV10", "program": "our DFT code", "energy_above_hull_meV_per_atom": 12, "magnetic_order": "none"}, "run_times": {"this_property": ["Our DFT code, r²SCAN+rVV10 single point with Bader charges (8 atoms, 243 k-points): 11 s on 4 vCPUs (AMD EPYC)."]}}